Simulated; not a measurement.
{"formula": "MnCl3", "space_group": "C2/c", "property": "relaxed structure and formation energy", "method": {"name": "r²SCAN+U+rVV10 (U = 1.7 eV on Mn)", "program": "dft", "known_error": "On oxides and halides with a U in our tests, it missed measured formation enthalpies by 0.03 eV per atom and volumes by 2% on average. Its competing phases and elements may have used any of our builds. Put on one zero, their energies agreed within 0.13 meV per atom in nine of ten, but about one magnetic run in fifty ended in another state."}, "notes": ["The hull is built from a list of measured and predicted phases of these elements, in the same method. Most of those were relaxed by a learned potential and then loosely by DFT, which in a few left the potential's cell as it was.", "The energies of the metals with a U, and of O₂, F₂ and Cl₂, each have a shift that is fitted to measured formation enthalpies.", "A label such as Mn1 counts that element's sites, in the structure's order.", "The formation energy is relative to Mn's fitted energy and Cl₂'s fitted energy.", "In our tests on five chlorides and bromides, the gap in r²SCAN with a U was up to 1.5 eV too narrow.", "r²SCAN+U+rVV10 can choose the wrong magnetic order, or give one to a crystal that really has none."], "caution": "Some of these results are doubtful; see the notes after them.", "structure": {"cell": {"a": 6.373, "b": 10.108, "c": 11.527, "beta": 93.67}, "sites": [["Mn", "4e", 0, 0.0044, 0.25], ["Mn", "4e", 0, 0.6634, 0.25], ["Cl", "8f", 0.1371, 0.1661, 0.8689], ["Cl", "8f", 0.1612, 0.1579, 0.3683], ["Cl", "8f", 0.1611, 0.4898, 0.8683]], "relaxed_in": "r²SCAN+U+rVV10 (U = 1.7 eV on Mn)", "before_relaxation": {"source": "a calculated one from the Open Quantum Materials Database", "space_group": "C2/c", "cell": {"a": 6.439, "b": 10.067, "c": 11.989, "beta": 94.04}, "sites": [["Mn", "4e", 0, 0.0045, 0.25], ["Mn", "4e", 0, 0.6627, 0.25], ["Cl", "8f", 0.1321, 0.1664, 0.8647], ["Cl", "8f", 0.1601, 0.1551, 0.3641], ["Cl", "8f", 0.1603, 0.4877, 0.8639]]}}, "values": {"formation_energy_eV_per_atom": -1.253, "energy_above_hull_meV_per_atom": 0, "band_gap_eV": 1.12, "gap_is_direct": true, "least_direct_gap_eV": 1.12, "density_g_per_cm3": 2.89, "volume_Å3_per_atom": 23.15, "magnetic_order": "antiferromagnetic", "kind_of_order_is_decided_in_this_method": true, "net_moment_μB_per_formula_unit": 0.0, "dimensions_of_bonding": 2, "is_polar": false, "nearest_neighbours_Å": {"Mn–Cl": 2.27}, "neighbours": {"Mn1": "6 Cl (2 at 2.27, 2 at 2.34 and 2 at 2.63 Å) [MnCl₆ octahedron, uneven bonds, angles 85 to 94°]", "Mn2": "6 Cl (2 at 2.27, 2 at 2.34 and 2 at 2.63 Å) [MnCl₆ octahedron, uneven bonds, angles 85 to 94°]", "Cl1": "2 Mn at 2.34 Å (95° apart)", "Cl2": "2 Mn at 2.27 and 2.63 Å (93° apart)", "Cl3": "2 Mn at 2.27 and 2.63 Å (93° apart)"}, "shortest_distances_of_other_pairs_Å": {"Mn–Mn": 3.45}, "lowest_mixture_of_other_formulas": [{"formula": "MnCl2", "space_group": "R-3m", "share_of_atoms": 0.75, "formation_energy_eV_per_atom": -1.635, "structure_is_from": "the Materials Project"}, {"formula": "Cl2", "share_of_atoms": 0.25}], "energy_above_that_mixture_meV_per_atom": -26}, "notes_on_the_results": {"notes": ["DFT reaches this structure both by itself and after a learned potential has taken the relaxation's first steps. No distortion of lower symmetry was looked for, except any that an order of spins or orbitals brings, so the crystal may be unstable against one.", "Through its 6 Cl, each Mn shares edges with 3 Mn.", "The strongest bonds, judged by their lengths, form layers, and the shortest contact between those is Cl–Cl at 3.58 Å.", "Another structure of this formula, one built by analogy with a form of VCl₃, in space group P-1, is level with the crystal, and has nearly the same volume.", "Occupations of the d shells' natural orbitals, out of 1 for each spin, with U = 1.7 eV on Mn: Mn1, majority 1.00 × 3, 0.99, 0.61 and minority 0.25, 0.14, 0.08, 0.05 × 2; Mn2, majority 1.00 × 3, 0.99, 0.61 and minority 0.25, 0.14, 0.08, 0.05 × 2.", "The electrons with a U may settle in several states, and this is the lowest that a search found in this cell.", "The band gap is direct, at the zone-boundary point k = (0.5, 0.5, −0.5). Here k is in the reciprocal axes of the conventional cell."]}, "run_times": {"relaxation_and_ground_state": ["The learned potential PET-OMat, first guess at the structure, which DFT may not use (16 atoms): 13 s on 4 vCPUs (Intel Xeon).", "r²SCAN+U+rVV10 single point, 29 runs (spin-polarised): from 4 s (16 atoms, 42 k-points, light settings) to 38 s (16 atoms, 32 k-points, light settings) on 16 vCPUs, summing to 6.7 min.", "r²SCAN+U+rVV10 single point, 4 runs (16 atoms, spin-polarised): from 23 s to 30 s (both of those: 18 k-points, light settings) on 4 vCPUs (Intel Xeon), summing to 1.8 min.", "r²SCAN+U+rVV10 search for the lowest filling of the orbitals, 3 runs (16 atoms, spin-polarised, light settings): from 58 s (12 k-points) to 2.0 min (9 k-points) on 4 vCPUs (Intel Xeon), summing to 4.0 min.", "r²SCAN+U+rVV10 relaxation, 8 runs (16 atoms, spin-polarised): from 16 s (24 k-points, 5 steps) to 35 s (120 k-points, 2 steps) on 16 vCPUs (Intel Xeon), summing to 4.0 min.", "r²SCAN+U+rVV10 single point with band energies, 3 runs (16 atoms, 120 k-points, spin-polarised): from 23 s (bands at 75 k-points) to 74 s (bands at 82 k-points) on 16 vCPUs, summing to 2.2 min.", "Together these used 3.8 vCPU-hours."]}}